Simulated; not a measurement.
{"formula": "La2NiCuC", "space_group": "P4/mmm", "property": "electric field gradients and quadrupole couplings", "method": {"name": "r²SCAN", "program": "our DFT code", "known_error": "In our tests on 74 crystals, 83 quadrupole couplings of various elements lay typically 10% from the measured ones, and within 25% four times in five, though small ones can be far off."}, "notes": ["The gradients are for atoms at rest. Vzz is the tensor's principal value of largest size. A coupling is the size of eQVzz/h, for the isotope's tabulated quadrupole moment Q (Stone, IAEA, INDC(NDS)-0833, 2021).", "The gradient at Ni is less sure than the known error says. In our repeats of gradients over 0.3 × 10²¹ V/m² that passed our other checks, our DFT code's and VASP's sizes differed by over a quarter at 17 of 48 sites of Ni and 12 of 44 of Ir, against 4% of all others."], "caution": "Some of these results are doubtful; see the notes after them.", "values": {"sites": {"La": {"Vzz_1e21_V_per_m2": -30.8, "asymmetry": 0.13, "isotope": "139La", "quadrupole_coupling_size_MHz": 153, "highest_NQR_line_MHz": 32.8}, "Ni": {"Vzz_1e21_V_per_m2": -6.26, "asymmetry": 0.0, "isotope": "61Ni", "quadrupole_coupling_size_MHz": 24.5, "highest_NQR_line_MHz": 12.3}, "Cu": {"Vzz_1e21_V_per_m2": -1.07, "asymmetry": 0.0, "Vzz_axis": "along c", "isotope": "63Cu", "quadrupole_coupling_size_MHz": 5.69, "highest_NQR_line_MHz": 2.84}, "C": {"Vzz_1e21_V_per_m2": -2.68, "asymmetry": 0.0}}}, "structure": {"cell": {"a": 5.33, "c": 3.617}, "sites": [["La", "2e", 0, 0.5, 0.5], ["Ni", "1a", 0, 0, 0], ["Cu", "1c", 0.5, 0.5, 0], ["C", "1b", 0, 0, 0.5]], "relaxed_in": "r²SCAN", "starting_structure": "a calculated one from the Alexandria database"}, "ground_state": {"method": "r²SCAN", "program": "our DFT code", "energy_above_hull_meV_per_atom": 58, "magnetic_order": "none"}, "notes_on_the_results": {"notes": ["At Cu, a coarser mesh of k-points changes the gradient by 10%.", "By Löwdin's projections, Cu's d orbitals hold 9.74 electrons, and dxy + dx²−y² − (dxz + dyz)/2 − dz² is +0.01, with z along the axis of Vzz. These counts move charge from anions to cations, so they compare only between sites with like neighbours, and to about 0.03 electron. A positive imbalance makes Vzz more positive, but uneven p orbitals, which aren't counted, often outweigh it.", "At La, Ni and C, a coarser mesh of k-points may change the gradient by up to a quarter, or by 0.04 × 10²¹ V/m² where it is small."]}, "run_times": {"this_property": ["Our DFT code, r²SCAN single point with electric field gradients, 2 runs (5 atoms): 23 s (1,782 k-points) and 31 s (3,872 k-points) on 4 vCPUs (AMD EPYC).", "Our DFT code, r²SCAN single point (5 atoms, 882 k-points): 17 s on 4 vCPUs (AMD EPYC).", "Together these used 4.7 vCPU-minutes."]}}